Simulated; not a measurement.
{"formula": "MgCd7O8", "space_group": "P3m1", "property": "Seebeck coefficient against doping and temperature", "of": {"carriers": "electrons"}, "method": {"name": "Boltzmann equation at a constant relaxation time, on r²SCAN's bands with spin–orbit coupling", "program": "The DFT code and BoltzTraP2 26.3.1", "known_error": "In our tests on 18 doped crystals with gaps under 1 eV in r²SCAN, it missed 76 measured coefficients by 24 μV/K in the median, and nine in ten by under 100."}, "notes": ["BoltzTraP2 interpolated the bands from 54 k-points that symmetry leaves distinct, and misses further points near the edges by about 1 meV.", "The undoped values hang on the gap, and the coefficient above all on the assumption that electrons and holes have the same relaxation time. At 300 K they hold only for a perfect crystal, since a real one's defects can outnumber so few carriers. At 300 K the coefficient can be tens of μV/K off, since the sums count no state over 18 kT from the Fermi level.", "Each mass is that of one parabolic band with as many electrons and the same conductivity or Seebeck coefficient. Those are of the electrons alone, and count the undoped crystal's own among them.", "The values without an axis are for grains of all orientations side by side.", "While one sign of carrier conducts, the coefficient depends on how the relaxation time changes with energy, and not on its length. The second set of values has scattering in proportion to the density of states, which in doped crystals missed measurements by more, nearly always falling short, and sometimes had the wrong sign.", "The highest power factor is sought among the dopings of 10¹⁷ to 10²¹ per cm³ that give the coefficient the carriers' own sign, and leave the Fermi level within 0.5 eV of the gap.", "Doping only moves the Fermi level in the static crystal's bands, which is crude at 10²¹ per cm³. Phonon drag and polarons are left out, and whether the crystal can be so doped or so heated isn't calculated.", "The remaining notes are on the crystal's structure and ground state.", "The gap of an oxide of Zn, Cd, In or tetravalent Sn in r²SCAN is often half the real one."], "caution": "Some of these results are doubtful; see the notes after them.", "structure": {"cell": {"a": 7.184, "c": 5.597}, "sites": [["Mg", "1a", 0, 0, 0], ["Cd", "1b", "1/3", "2/3", 0.4919], ["Cd", "3d", 0.5026, 0.4974, 0.9916], ["Cd", "3d", 0.8376, 0.1624, 0.498], ["O", "1a", 0, 0, 0.3512], ["O", "1b", "1/3", "2/3", 0.8873], ["O", "3d", 0.5019, 0.4981, 0.3877], ["O", "3d", 0.8464, 0.1536, 0.8947]], "relaxed_in": "r²SCAN", "starting_structure": "a calculated one, made by putting other elements into a structure from the Materials Project or the Crystallography Open Database and relaxing it with the learned potential PET-OMat"}, "values": {"net_doping_per_cm3": [1e+18, 1e+19, 1e+20, 1e+21], "seebeck_coefficient_microvolt_per_K": {"300 K": [-238, -88, -28, null], "600 K": [-320, -158, -55, null], "900 K": [-240, -201, -82, null]}, "seebeck_coefficient_with_scattering_by_density_of_states_microvolt_per_K": {"300 K": [-181, -46, -6, null], "600 K": [-262, -98, -14, null], "900 K": [-216, -136, -25, null]}, "seebeck_coefficient_by_axis_microvolt_per_K": {"a": {"300 K": [-237, -88, -27, null], "600 K": [-318, -157, -53, null], "900 K": [-233, -198, -80, null]}, "c": {"300 K": [-240, -90, -29, null], "600 K": [-326, -161, -58, null], "900 K": [-255, -206, -86, null]}}, "conductivity_over_relaxation_time_1e18_per_ohm_m_s": {"300 K": [0.19, 1.6, 11, null], "600 K": [0.18, 1.5, 10, null], "900 K": [0.56, 1.5, 10, null]}, "conductivity_over_relaxation_time_by_axis_1e18_per_ohm_m_s": {"a": {"300 K": [0.2, 1.7, 11, null], "600 K": [0.19, 1.6, 11, null], "900 K": [0.58, 1.5, 10, null]}, "c": {"300 K": [0.17, 1.5, 10, null], "600 K": [0.16, 1.4, 10, null], "900 K": [0.51, 1.4, 9.8, null]}}, "undoped_seebeck_coefficient_microvolt_per_K": {"300 K": -715, "600 K": -349, "900 K": -236}, "undoped_seebeck_coefficient_with_scattering_by_density_of_states_microvolt_per_K": {"300 K": -782, "600 K": -363, "900 K": -228}, "undoped_seebeck_coefficient_by_axis_microvolt_per_K": {"a": {"300 K": -696, "600 K": -338, "900 K": -228}, "c": {"300 K": -761, "600 K": -375, "900 K": -254}}, "undoped_conductivity_over_relaxation_time_1e18_per_ohm_m_s": {"300 K": 0.00016, "600 K": 0.057, "900 K": 0.49}, "undoped_conductivity_over_relaxation_time_by_axis_1e18_per_ohm_m_s": {"a": {"300 K": 0.00018, "600 K": 0.06, "900 K": 0.51}, "c": {"300 K": 0.00014, "600 K": 0.051, "900 K": 0.44}}, "undoped_carriers_of_each_sign_per_cm3": {"300 K": 790000000000000.0, "600 K": 3.2e+17, "900 K": 3.2e+18}, "fermi_level_above_the_conduction_band_bottom_eV": {"300 K": [0.0, 0.11, 0.4, null], "600 K": [-0.06, 0.08, 0.39, null], "900 K": [-0.05, 0.05, 0.37, null]}, "conductivity_mass_in_electron_masses": {"300 K": [0.15, 0.17, 0.27, null], "600 K": [0.17, 0.19, 0.27, null], "900 K": [0.2, 0.21, 0.28, null]}, "seebeck_mass_in_electron_masses": {"300 K": [0.13, 0.14, 0.2, null], "600 K": [0.14, 0.15, 0.2, null], "900 K": [0.16, 0.16, 0.21, null]}, "highest_power_factor_over_relaxation_time_1e10_W_per_m_K2_s": {"300 K": 1.4, "600 K": 3.9, "900 K": 7.1}, "doping_at_that_power_factor_per_cm3": {"300 K": 4e+18, "600 K": 2e+19, "900 K": 4e+19}, "seebeck_coefficient_at_that_power_factor_microvolt_per_K": {"300 K": -134, "600 K": -130, "900 K": -125}, "gap_of_these_bands_eV": 0.49}, "ground_state": {"method": "r²SCAN", "program": "dft", "energy_above_hull_meV_per_atom": 89, "magnetic_order": "none"}, "notes_on_the_results": {"notes": ["The undoped crystal's own electrons and holes change the coefficient by 10 μV/K or more up to 10¹⁸ per cm³ at 600 K and up to 10¹⁹ at 900 K, and the second set's often at heavier doping and lower temperature too. Those values hang on the gap, and on giving electrons and holes the same relaxation time. r²SCAN usually makes a gap too narrow. HSE06 gives these bands a gap of 1.45 eV.", "The bands have a gap of 0.49 eV, against a gap of 0.51 eV without spin–orbit coupling.", "Within 0.3 eV of their bottom, the conduction bands have minima at Γ (one valley).", "A null Seebeck coefficient at one doping is where the Fermi level would lie over 0.5 eV beyond the gap, which wasn't calculated."]}, "run_times": {"this_property": ["r²SCAN+SOC single point with band energies, 3 runs (16 atoms, 96 k-points): from 22 s (bands at 15 k-points) to 41 s (bands at 32 k-points) on 16 vCPUs (AMD EPYC), summing to 92 s.", "BoltzTraP2, band interpolation and Boltzmann transport (16 atoms, 24 bands, 54 irreducible k-points): 6 s on 4 vCPUs (AMD EPYC).", "BoltzTraP2, band interpolation and search for valleys (16 atoms, 24 bands, 54 irreducible k-points): 3 s on 4 vCPUs (AMD EPYC).", "Together these used 25 vCPU-minutes."]}}